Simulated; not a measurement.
{"formula": "TmS", "space_group": "Fm-3m", "property": "Bader charges", "method": {"name": "r²SCAN, with Bader's analysis of the density", "program": "our DFT code", "known_error": "In our tests on ten compounds of lanthanides with 4f in the core, our DFT code's charge on the lanthanide was 0.03 to 0.08 e higher than VASP's, and no other element's differed by more."}, "notes": ["A Bader charge is not an oxidation state: in a salt it's usually smaller, and in an alloy it also counts how the atoms share the space.", "Our own script averages the atoms' charges, and gives any maximum of the density on a bond between two like atoms of a non-metal or metalloid to those atoms.", "Electrons between the atoms, as in an electride, count as an atom's unless the density has a maximum there.", "The remaining notes are on the crystal's structure and ground state.", "Tm is calculated as trivalent, with its 4f electrons held in the core, so their moment and levels are left out. Its PAW file is pslibrary's, regenerated with an added f projector that was set by agreement with VASP."], "values": {"mean_charges_e": {"Tm": 1.68, "S": -1.68}, "mean_basin_volumes_Å3": {"Tm": 14.8, "S": 24.7}}, "structure": {"cell": {"a": 5.407}, "sites": [["Tm", "4a", 0, 0, 0], ["S", "4b", 0.5, 0.5, 0.5]], "relaxed_in": "r²SCAN", "starting_structure": "a calculated one from the Materials Project"}, "ground_state": {"method": "r²SCAN", "program": "our DFT code", "energy_above_hull_meV_per_atom": 0, "magnetic_order_without_4f_moments": "none"}, "run_times": {"this_property": ["Our DFT code, r²SCAN single point with Bader charges (2 atoms, 17×17×17 k-mesh): 4 s on 4 vCPUs (AMD EPYC)."]}}